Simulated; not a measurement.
{"formula": "Nb7Te6", "space_group": "P-1", "property": "relaxed structure and formation energy", "method": {"name": "r²SCAN", "program": "dft", "known_error": "On compounds other than oxides and halides in our tests, it missed measured formation enthalpies by 0.06 eV per atom and volumes by 1.6% on average. Its competing phases and elements may have used any of our builds. Put on one zero, their energies agreed within 0.13 meV per atom in nine of ten, but about one magnetic run in fifty ended in another state."}, "notes": ["The values with spin–orbit coupling rest on a further run, with no atom moved. All the others leave it out.", "The hull is built from a list of measured and predicted phases of these elements, in the same method. Most of those were relaxed by a learned potential and then loosely by DFT, which in a few left the potential's cell as it was.", "In our tests the cohesive energies of 22 transition metals missed by 0.4 eV per atom on average, and a compound carries its elements' errors in proportion.", "The states at the Fermi level are averaged over about 0.1 eV.", "A label such as Nb1 counts that element's sites, in the structure's order.", "The formation energy is relative to bcc Nb and trigonal Te.", "Our list of phases has no other structure of this formula, so none was compared.", "The relaxed crystal is itself among the listed phases, one from the Materials Project."], "structure": {"cell": {"a": 10.487, "b": 10.858, "c": 11.654, "alpha": 110.94, "beta": 90.28, "gamma": 90.09}, "sites": [["Nb", "2i", 0.0647, 0.3702, 0.1953], ["Nb", "2i", 0.0639, 0.3722, 0.8885], ["Nb", "2i", 0.0763, 0.3582, 0.534], ["Nb", "2i", 0.1361, 0.0666, 0.0919], ["Nb", "2i", 0.1419, 0.0679, 0.7923], ["Nb", "2i", 0.1612, 0.0959, 0.4418], ["Nb", "2i", 0.2482, 0.2533, 0.3062], ["Nb", "2i", 0.2479, 0.2537, 0.0074], ["Nb", "2i", 0.2473, 0.2449, 0.6868], ["Nb", "2i", 0.3377, 0.4042, 0.5545], ["Nb", "2i", 0.3525, 0.4245, 0.8939], ["Nb", "2i", 0.4209, 0.146, 0.4605], ["Nb", "2i", 0.4286, 0.1357, 0.8186], ["Nb", "2i", 0.4364, 0.1319, 0.1126], ["Te", "2i", 0.0211, 0.825, 0.3531], ["Te", "2i", 0.0387, 0.8118, 0.0217], ["Te", "2i", 0.0245, 0.8126, 0.694], ["Te", "2i", 0.1819, 0.5293, 0.7643], ["Te", "2i", 0.1845, 0.5315, 0.421], ["Te", "2i", 0.1946, 0.54, 0.1025], ["Te", "2i", 0.3126, 0.9482, 0.903], ["Te", "2i", 0.3173, 0.968, 0.5796], ["Te", "2i", 0.3159, 0.9697, 0.2314], ["Te", "2i", 0.4793, 0.6896, 0.3064], ["Te", "2i", 0.4811, 0.6715, 0.9662], ["Te", "2i", 0.4852, 0.6745, 0.6482]], "relaxed_in": "r²SCAN", "before_relaxation": {"source": "a calculated one from the Materials Project", "space_group": "P-1", "cell": {"a": 10.277, "b": 10.953, "c": 11.504, "alpha": 110.39, "beta": 90.16, "gamma": 90.88}, "sites": [["Nb", "2i", 0.0597, 0.3674, 0.2043], ["Nb", "2i", 0.0674, 0.378, 0.8805], ["Nb", "2i", 0.0715, 0.3717, 0.5359], ["Nb", "2i", 0.133, 0.0667, 0.103], ["Nb", "2i", 0.1386, 0.0732, 0.7837], ["Nb", "2i", 0.14, 0.0737, 0.4339], ["Nb", "2i", 0.2473, 0.2508, 0.323], ["Nb", "2i", 0.2473, 0.2537, 0.0109], ["Nb", "2i", 0.2491, 0.2468, 0.6687], ["Nb", "2i", 0.3514, 0.4205, 0.5561], ["Nb", "2i", 0.3544, 0.4252, 0.8943], ["Nb", "2i", 0.429, 0.137, 0.4594], ["Nb", "2i", 0.431, 0.1319, 0.803], ["Nb", "2i", 0.4366, 0.1291, 0.1215], ["Te", "2i", 0.0296, 0.8102, 0.3532], ["Te", "2i", 0.0371, 0.808, 0.0221], ["Te", "2i", 0.0375, 0.8111, 0.6869], ["Te", "2i", 0.1904, 0.5395, 0.7628], ["Te", "2i", 0.1948, 0.5348, 0.4195], ["Te", "2i", 0.1971, 0.5372, 0.1058], ["Te", "2i", 0.3082, 0.9556, 0.9036], ["Te", "2i", 0.3104, 0.9637, 0.5719], ["Te", "2i", 0.3108, 0.9597, 0.2344], ["Te", "2i", 0.4691, 0.6819, 0.308], ["Te", "2i", 0.4741, 0.6826, 0.9741], ["Te", "2i", 0.4759, 0.6834, 0.6481]]}}, "values": {"formation_energy_eV_per_atom": -0.477, "energy_above_hull_meV_per_atom": 1, "cohesive_energy_eV_per_atom": 4.99, "band_gap_eV": 0.0, "states_at_fermi_level_per_eV_per_atom": 0.44, "unenhanced_sommerfeld_coefficient_mJ_per_K2_per_mol_of_atoms": 1.03, "density_g_per_cm3": 7.59, "volume_Å3_per_atom": 23.83, "magnetic_order": "none", "formation_energy_with_spin_orbit_eV_per_atom": -0.47, "band_gap_with_spin_orbit_eV": 0.0, "states_at_fermi_level_with_spin_orbit_per_eV_per_atom": 0.44, "dimensions_of_bonding": 3, "is_polar": false, "nearest_neighbours_Å": {"Nb–Nb": 2.73, "Nb–Te": 2.75}, "neighbours": {"Nb1": "5 Te at 2.79 to 2.88 Å and 5 Nb at 2.85 to 3.58 Å", "Nb2": "5 Te at 2.78 to 2.99 Å and 7 Nb at 2.92 to 3.58 Å", "Nb3, Nb11 and Nb12": "4 Nb at 2.73 to 3.08 Å and 5 Te at 2.82 to 2.98 Å", "Nb4 and Nb14": "5 Te at 2.75 to 2.94 Å and 6 Nb at 2.81 to 3.57 Å", "Nb5": "5 Te at 2.78 to 2.97 Å and 5 Nb at 2.82 to 3.50 Å", "Nb6 and Nb10": "4 Nb at 2.77 to 2.92 Å and 5 Te at 2.86 to 3.14 Å", "Nb7": "8 Nb (7 at 2.84 to 3.08 and 1 at 3.48 Å) and 4 Te at 2.90 to 2.97 Å", "Nb8": "8 Nb (7 at 2.81 to 2.92 and 1 at 3.48 Å) and 4 Te at 2.94 to 3.17 Å", "Nb9": "8 Nb at 2.73 to 3.07 Å and 4 Te (2 at 2.91, 1 at 2.95 and 1 at 2.97 Å)", "Nb13": "5 Te at 2.79 to 2.96 Å and 6 Nb at 2.85 to 3.57 Å", "Te1 and Te8": "6 Nb at 2.91 to 3.11 Å", "Te2, Te4 and Te7": "6 Nb at 2.76 to 3.17 Å", "Te3 and Te9": "6 Nb at 2.84 to 2.97 Å", "Te5 and Te10": "5 Nb at 2.84 to 2.96 Å", "Te6": "5 Nb at 2.80 to 2.96 Å", "Te11": "5 Nb at 2.75 to 2.94 Å", "Te12": "5 Nb at 2.85 to 3.14 Å"}, "lowest_mixture_of_other_formulas": [{"formula": "Nb9Te8", "space_group": "P1", "share_of_atoms": 0.654, "formation_energy_eV_per_atom": -0.487, "structure_is_by_analogy": true}, {"formula": "Nb5Te4", "space_group": "I4/m", "share_of_atoms": 0.346, "formation_energy_eV_per_atom": -0.461, "structure_is_from": "the Materials Project"}], "energy_above_that_mixture_meV_per_atom": 1}, "notes_on_the_results": {"notes": ["DFT reaches this structure both by itself and after a learned potential has taken the relaxation's first steps. No distortion of lower symmetry was looked for, except any that an order of spins or orbitals brings, so the crystal may be unstable against one.", "Through its 4 to 5 Te, each Nb shares edges with 6 to 8 Nb, and corners with 3 to 9 Nb (Nb–Te–Nb 112 to 144°).", "No lower state came from starting with parallel or opposed spins. The first, coarse run had moments, which died in the relaxation."]}, "run_times": {"relaxation_and_ground_state": ["The learned potential PET-MAD, first guess at the structure, which DFT may not use (52 atoms): 12 s on 4 vCPUs (Intel Xeon).", "r²SCAN single point, 10 runs: from 4 s (52 atoms, 12 k-points, spin-polarised) to 11 s (104 atoms, 24 k-points, spin-polarised, light settings) on one H100 GPU, summing to 66 s.", "r²SCAN single point, 3 runs (52 atoms, light settings): from 50 s (48 k-points) to 1.9 min (36 k-points, spin-polarised) on 16 vCPUs (Intel Xeon 6975P-C), summing to 4.0 min.", "r²SCAN single point, 2 runs (52 atoms, 36 k-points, light settings): 98 s to 3.6 min each on 4 vCPUs (Intel Xeon).", "r²SCAN relaxation, 3 runs (52 atoms): from 57 s (18 k-points, 8 steps) to 6.7 min (36 k-points, spin-polarised, 9 steps) on 16 vCPUs (AMD EPYC), summing to 12 min.", "r²SCAN single point with band energies (52 atoms, 36 k-points, bands at 124 k-points): 3.0 min on 16 vCPUs (AMD EPYC).", "r²SCAN single point with density of states (52 atoms, 3×3×3 k-mesh, 6×6×6 k-mesh for the density of states): 79 s on 16 vCPUs (AMD EPYC 9R45).", "r²SCAN+SOC single point with density of states (52 atoms, 3×3×3 k-mesh, 6×6×6 k-mesh for the density of states): 19 s on one H100 GPU.", "Together these used 5.8 vCPU-hours and 86 s of an H100."]}}